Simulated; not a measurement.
{"formula": "YMn4P2", "space_group": "P4_2/mnm", "property": "Bader charges", "method": {"name": "r²SCAN, with Bader's analysis of the density", "program": "our DFT code", "known_error": "In our tests on over 100 crystals, our DFT code's and VASP's mean charges of an element differed by 0.01 e in the median, and by about 0.3 e at most, in perchlorates, where our DFT code's match a calculation with all the electrons."}, "notes": ["A Bader charge is not an oxidation state: in a salt it's usually smaller, and in an alloy it also counts how the atoms share the space.", "Our own script averages the atoms' charges, and gives any maximum of the density on a bond between two like atoms of a non-metal or metalloid to those atoms.", "Electrons between the atoms, as in an electride, count as an atom's unless the density has a maximum there.", "The remaining notes are on the crystal's structure and ground state.", "r²SCAN can give a metal moments that are too large, or that the real one lacks, and can choose the wrong order."], "structure": {"cell": {"a": 7.351, "c": 3.778}, "sites": [["Y", "2a", 0, 0, 0], ["Mn", "8i", 0.1579, 0.5869, 0], ["P", "4f", 0.2894, 0.2894, 0]], "relaxed_in": "r²SCAN", "starting_structure": "a calculated one, made by putting other elements into a structure from the Materials Project or the Crystallography Open Database and relaxing it with the learned potential PET-OMat"}, "values": {"mean_charges_e": {"Y": 1.67, "Mn": 0.34, "P": -1.52}, "mean_basin_volumes_Å3": {"Y": 14.4, "Mn": 12.3, "P": 19.2}}, "ground_state": {"method": "r²SCAN", "program": "our DFT code", "energy_above_hull_meV_per_atom": 25, "magnetic_order": "antiferromagnetic"}, "notes_on_the_results": {"notes": ["The remaining notes are on the crystal's structure and ground state.", "The crystal's relaxation began in space group Pnnm with 14 atoms in the primitive cell, and ended within 0.03 Å of the higher symmetry of space group P4_2/mnm."]}, "run_times": {"this_property": ["Our DFT code, r²SCAN single point with Bader charges (14 atoms, 450 k-points, spin-polarised): 53 s on 16 vCPUs (AMD EPYC)."]}}